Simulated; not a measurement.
{"formula": "AgCuScSe3", "space_group": "Cmcm", "property": "optical response and colour of a metal", "method": {"name": "r²SCAN+rVV10", "program": "dft", "known_error": "In our tests on 21 metals, its reflectance near 633 nm missed the measured one by 4 percentage points in the median, but by 19 to 28 in copper, TiN and AuAl₂, and in an earlier test by 38 in VN."}, "notes": ["The spectrum is that of independent particles, without local fields or spin–orbit coupling. The free electrons' damping isn't calculated, but taken as 0.1 eV. The transitions between bands are smeared by 0.1 eV, and their lifetimes, which would smooth peaks and dips, are left out.", "A reflectance is a flat surface's at normal incidence, and the colour is that of its mirror reflection in daylight. They and ε are means over polarisations. The film is free-standing and has that mean ε, and the sunlight is AM1.5G. The sphere is far smaller than the wavelength, and a value for a range is a mean over photon energy.", "The lowest plasmon is taken as the first energy at which ε₁ rises through zero with an ε₂ under 2, or under 5 if that zero is sharp. The strongest peak of energy loss can lie far higher. Over 8 eV ε₁ often grazes zero, so the plasmon can be many eV wide, and another zero could have counted. Its energy hasn't been tested against measurement."], "structure": {"cell": {"a": 3.737, "b": 12.91, "c": 10.078}, "sites": [["Ag", "4c", 0, 0.218, 0.25], ["Cu", "4c", 0, 0.5268, 0.25], ["Sc", "4a", 0, 0, 0], ["Se", "4c", 0, 0.907, 0.25], ["Se", "8f", 0, 0.3592, 0.5626]], "relaxed_in": "r²SCAN+rVV10", "starting_structure": "a calculated one from the Open Quantum Materials Database"}, "values": {"unscreened_plasma_energy_of_free_electrons_eV": 2.65, "least_unscreened_plasma_energy_over_polarisations_eV": 1.33, "polarisation_of_plasmon_and_onset": "along a", "lowest_plasmon_eV": 17.42, "interband_onset_eV": null, "reflectance_percent": {"450 nm": 36, "550 nm": 29, "633 nm": 23, "650 nm": 22}, "permittivity_at_633_nm": {"ε1": 7.6, "ε2": 2.7}, "interband_ε2": {"0.5 eV": 21, "0.75 eV": 14, "1 eV": 10, "1.25 eV": 6.0, "1.5 eV": 2.4, "2 eV": 2.8, "3 eV": 10, "5 eV": 7.1}, "colour_CIELAB": {"L*": 60, "a*": -2, "b*": -10, "C*": 10}, "sunlight_absorbed_by_an_opaque_piece_percent": 65, "daylight_through_a_10_nm_film_percent": 56, "width_of_hyperbolic_range_eV": 0.0, "absorption_of_a_small_sphere_in_water_um2_per_um3": {"400 to 700 nm": 9.4, "700 to 1350 nm": 13}, "mean_interband_ε2_from_800_to_2500_nm": 9.9}, "ground_state": {"method": "r²SCAN+rVV10", "program": "dft", "energy_above_hull_meV_per_atom": 97, "magnetic_order": "none"}, "notes_on_the_results": {"notes": ["The free electrons' plasma energy is 2.65 eV (3.4 along a, 1.3 along b and 2.7 along c). The plasmon is given for light polarised along a, where the crystal conducts best. That polarisation's ε₁ first rises through zero at 1.55 eV, but with an ε₂ of 2.9 that is too damped to count as a plasmon. With such a loss a zero counts only if its width is under a fifth of its energy, and this one's width is 0.34 eV. The lowest zero that is sharp, or has little loss, is the plasmon at 17.42 eV. By axis, the lowest plasmons are: none under 8 eV (a zero at 1.55 eV is too damped) along a, none under 8 eV (a zero at 0.21 eV is too damped) along b and 1.47 eV along c.", "Up to 8 eV, the mean ε₂ of the transitions between bands has local peaks of 10 at 3.0 eV and 7.9 at 5.9 eV. For light polarised along a, the ε₂ of the transitions between bands is already over 1 at 0.3 eV, the lowest energy that is looked at, so no onset is given. A clear window, in which it stays under 1 just above the plasmon, is looked for only where the plasmon lies under 5 eV.", "At 633 nm, depending on the polarisation, it reflects 21% along a, 29% along b and 20% along c, a contrast of 9 points.", "Between 0.5 and 5 eV, a small sphere of it in water absorbs with its most prominent peak at 1.39 eV, where its cross-section for each volume is 28 μm² per μm³ and ε is −2.4 + 3.1i for the polarisation that absorbs most. By 5 eV that cross-section has risen further, to 35. The sphere's plasmon needs ε₁ near −3.5 and a small ε₂.", "From 0.78 eV to 1.54 eV, ε₁ is negative for one polarisation and positive for another, and that is the widest of several such stretches. But to count as hyperbolic it has to be larger in size than ε₂ in both, and no such range is 0.05 eV wide. Within that stretch it comes nearest at 1.32 eV, where ε is −5.0 + 5.2i along a, 4.8 + 2.7i along b and −4.7 + 5.3i along c."]}, "run_times": {"this_property": ["r²SCAN+rVV10 single point with independent-particle optics (12 atoms, 288 k-points, 144-point k-mesh for the optics, 178 bands, k·p interpolation between the k-points): 83 s on 16 vCPUs (Intel Xeon)."]}}